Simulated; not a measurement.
{"film": "amorphous Ga–Zn oxide (Ga:Zn = 1:1)", "atoms_in_a_cell": {"Ga": 36, "Zn": 36, "O": 90}, "method": "Plane-wave PAW calculations in our DFT code, on periodic amorphous cells of about 72 metal atoms, which a learned potential quenched and r²SCAN relaxed. The other methods are single points there, and the nuclei are at rest. DD-PBE0 has 1/ε∞ of exact exchange, and HISS is a double range-separated hybrid. DD-RSH-CAM has Thomas and Fermi's range here, counting the d shells, which isn't fitted to ε(q) as the published method's is. In the gaps that share is 0.306 and that range 1.29 Å⁻¹, while for ε∞ DD-PBE0's share is 1.11 over r²SCAN's ε∞ of the cell. The structures are from the one k-point (¼, ¼, ¼), and the levels and masses from a 2×2×2 mesh that includes Γ. Permittivities are by perturbation theory, with the field on a shifted 2×2×2 mesh. The middle of the smooth cutoff is at 540 eV, or 510 in the hybrids and 570 in TASK, and the ageing's trials were at 330.", "film's_making": "The film is modelled by 8 cubic, periodic and stoichiometric cells of 162 atoms, with no surface and no hydrogen of their own. A learned potential cooled each from a melt, at 10 K/ps from 1,900 to 700 K, at no pressure. r²SCAN relaxed the cells to zero pressure, though a cube keeps a shear stress of about 1 GPa, and aged them: it put a vacancy (neutral, and +2) or a proton at each O, or a hydride beside each metal atom, relaxed, undid that and relaxed again, and kept any form that was over 0.04 eV lower with no O–O or metal–metal bond. A wider search can still find lower ones. A sputtered or ALD film isn't made so, and its structure may differ.", "definitions": "The gap is from the highest filled level to the lowest empty one. The former is a localised tail state, so it isn't a Tauc gap. An edge's zero is the electrostatic potential within 0.5 Å of the O nuclei, less the free atom's, as a mean. It depends on the PAW datasets, so only changes between films in one method mean anything. Those aren't band offsets, since the zero moves with O's neighbours, as a core level does. The mass is the mean of three at the conduction band's minimum, with no carriers. The ions' part is harmonic and at fixed strain, and one soft mode can raise it greatly, so a film's is its cells' median. A metal atom is bonded to each O within 2.65 Å for In, 2.4 for Ga and 2.5 for Zn. The number of atoms that a state is spread over is the inverse of the sum of their shares' squares. Bragg strength is the mean of the three largest |⟨exp(ik·r)⟩|², and crystal-like atoms are counted by Steinhardt's q₆, each for the more ordered of the cations and the anions. A cell that passed 0.35 or 25% was dropped.", "known_errors": "In one cell of InGaZnO₄, Γ alone gave gaps within 0.05 eV (1.1%) of this mesh's in r²SCAN, TASK, HSE06, PBE0, DD-RSH-CAM and G₀W₀, and finer meshes raised r²SCAN's ε∞ by 0.4%. G₀W₀'s gap there, at Γ, was 21% wider from HSE06 than from r²SCAN. Before any ageing, eight cells of InGaZnO₄ that were three times as large had mean gaps at Γ 11 ± 4% narrower in r²SCAN and 7 ± 2% in HSE06 than eight of this size (with standard errors). So the gap isn't converged in size, probably since a larger cell holds a deeper tail state. In r²SCAN those cells were 1.3 ± 0.8% denser, and their mean bonds 0.1 to 0.2% longer. For ten cells drawn at random across the films, r²SCAN in VASP (at 600 eV, with its own PAW datasets) gave gaps at Γ 1.2 to 2.7% narrower than our DFT code's, and pressures of 0.8 to 1.1 GPa, which our DFT code's stiffnesses turn into 0.8 to 1.2% more volume. With harder datasets, at 750 eV and Γ alone, one of them had −0.6 GPa.", "lab_check": "Against measured films, r²SCAN's densities of InGaZnO₄, In₂O₃ and Ga₂O₃ were 2.3% off and the peaks of six bond lengths 0.9% (root mean squares), within our bars of 5 and 2%. Ten measured gaps, of eight compositions from In:Ga:Zn 1:0:1 to Ga₂O₃, were compared with the nearest of ours. On average HSE06's were 21% too narrow, which misses our bar of 15%, r²SCAN's 56%, TASK's 25% and those of G₀W₀ on r²SCAN 6%, while HISS's were 8% too wide, DD-PBE0's 9% and DD-RSH-CAM's 34%. A measured gap is an extrapolated onset, which leaves out the tail states that set these. HSE06's changes with composition were off by 18% of the measured changes (0.14 eV), within our bar of 50%. With no bar set, for InGaZnO₄ and Ga₂O₃ the root of DD-PBE0's ε∞ was 3 to 5% under the refractive index at 620 to 980 nm, and that ε∞ with the ions' part was 1 and 10% over the static permittivity. The masses and edges weren't checked.", "cell": 6, "structure_in_r²SCAN": {"cube's_side_Å": 12.6629, "positions_Å": ["Ga 6.361 12.637 7.701", "Ga 5.016 2.041 12.151", "Ga 7.708 9.499 1.538", "Ga 2.309 6.331 8.627", "Ga 4.628 5.065 3.121", "Ga 5.617 11.885 10.803", "Ga 9.813 4.754 7.752", "Ga 7.472 10.522 5.550", "Ga 10.135 10.523 3.481", "Ga 12.301 7.898 1.099", "Ga 3.621 9.937 0.441", "Ga 2.606 12.627 3.442", "Ga 9.660 4.662 10.908", "Ga 9.392 7.540 9.290", "Ga 9.536 4.586 1.613", "Ga 11.983 5.683 6.011", "Ga 0.569 10.676 0.323", "Ga 3.808 2.238 2.349", "Ga 2.818 0.871 10.155", "Ga 4.870 8.036 2.790", "Ga 10.871 0.409 1.153", "Ga 11.357 9.481 10.962", "Ga 12.459 7.928 8.281", "Ga 6.973 2.099 5.177", "Ga 3.740 11.363 8.133", "Ga 9.417 0.637 6.855", "Ga 6.974 6.333 1.490", "Ga 11.921 3.243 12.510", "Ga 4.134 9.261 10.511", "Ga 12.481 8.548 5.142", "Ga 7.551 5.250 4.582", "Ga 12.410 0.398 11.178", "Ga 6.112 7.698 5.839", "Ga 0.658 2.366 2.447", "Ga 1.865 3.034 8.088", "Ga 1.296 5.182 0.099", "Zn 1.478 8.058 11.303", "Zn 6.838 5.046 7.847", "Zn 3.364 8.667 7.375", "Zn 7.024 7.576 11.094", "Zn 6.573 4.738 11.043", "Zn 9.806 7.325 3.025", "Zn 6.074 12.211 3.105", "Zn 0.575 0.148 8.122", "Zn 4.128 6.525 0.009", "Zn 9.268 7.455 5.955", "Zn 1.790 11.480 5.790", "Zn 12.282 5.179 3.003", "Zn 8.325 10.190 10.994", "Zn 8.349 2.440 12.501", "Zn 8.126 2.345 9.124", "Zn 3.414 4.382 10.466", "Zn 3.827 1.420 5.950", "Zn 6.848 2.542 2.203", "Zn 11.342 2.276 9.208", "Zn 2.331 0.489 0.463", "Zn 9.091 0.409 3.862", "Zn 5.286 6.876 8.948", "Zn 4.434 4.235 6.181", "Zn 5.155 2.636 8.966", "Zn 2.298 6.528 5.053", "Zn 10.141 3.293 4.694", "Zn 7.644 12.469 0.385", "Zn 1.884 9.358 2.958", "Zn 1.614 3.443 4.864", "Zn 10.246 11.908 9.229", "Zn 12.279 1.030 5.269", "Zn 12.558 5.117 9.603", "Zn 4.254 10.236 4.860", "Zn 6.573 9.533 8.508", "Zn 11.387 10.741 6.466", "Zn 9.452 7.484 12.570", "O 5.359 8.193 7.446", "O 10.484 12.209 2.728", "O 7.604 0.895 6.451", "O 7.959 3.772 1.276", "O 11.576 6.900 2.405", "O 9.255 0.874 0.469", "O 6.551 8.125 2.024", "O 8.915 6.392 4.396", "O 4.160 6.497 2.022", "O 3.527 2.000 0.545", "O 6.523 1.285 9.039", "O 12.601 9.184 6.951", "O 2.352 3.046 3.083", "O 0.213 4.461 11.432", "O 5.074 4.264 7.969", "O 7.348 11.815 11.249", "O 0.473 9.771 11.365", "O 9.339 6.575 7.734", "O 8.848 6.365 1.395", "O 2.286 0.644 5.119", "O 12.106 12.323 9.567", "O 7.709 8.668 5.747", "O 5.680 8.493 10.093", "O 4.815 8.256 4.611", "O 10.353 4.280 12.600", "O 2.501 7.025 6.967", "O 3.023 5.021 12.267", "O 3.760 9.338 2.135", "O 3.729 5.266 4.688", "O 10.780 4.319 6.259", "O 11.508 10.023 4.591", "O 6.447 5.629 3.132", "O 11.209 7.256 5.396", "O 1.510 0.855 11.414", "O 8.879 11.261 4.641", "O 5.136 3.454 2.422", "O 12.600 2.502 4.182", "O 12.023 12.052 0.058", "O 4.717 10.556 11.780", "O 2.660 3.132 6.455", "O 0.958 6.990 0.210", "O 2.376 12.438 8.776", "O 0.642 5.252 4.784", "O 10.717 4.301 9.388", "O 3.145 9.675 9.069", "O 8.155 8.829 9.558", "O 4.617 0.144 7.145", "O 11.896 1.957 1.235", "O 5.258 2.594 5.364", "O 9.986 11.617 7.347", "O 1.394 8.110 4.352", "O 10.554 4.223 3.040", "O 2.311 11.202 0.517", "O 1.040 7.361 9.567", "O 10.127 10.798 10.782", "O 0.080 12.187 6.334", "O 3.143 2.512 9.376", "O 12.263 6.149 7.783", "O 1.664 4.640 8.944", "O 7.298 1.143 3.524", "O 3.333 8.367 12.008", "O 0.439 4.168 1.431", "O 5.967 10.976 4.569", "O 3.244 10.432 6.554", "O 9.354 6.475 10.858", "O 8.284 3.805 7.843", "O 10.216 1.332 5.307", "O 1.417 0.619 2.199", "O 6.554 5.902 6.016", "O 5.178 3.427 10.948", "O 0.284 2.122 8.111", "O 9.320 9.200 2.489", "O 7.146 10.988 7.298", "O 2.515 10.867 3.995", "O 8.218 3.494 10.858", "O 4.305 0.500 2.886", "O 11.072 8.400 9.433", "O 5.377 11.253 9.104", "O 11.060 8.443 12.492", "O 8.006 8.846 12.451", "O 8.091 3.512 4.739", "O 7.082 11.200 1.710", "O 6.196 6.201 12.463", "O 0.386 9.489 1.711", "O 3.709 6.254 9.786", "O 4.443 0.620 11.039", "O 6.891 6.009 9.623", "O 11.478 1.991 11.155", "O 9.731 1.306 8.600", "O 6.535 1.548 0.387"], "greatest_shear_stress_from_being_held_cubic_GPa": 2.2}, "network_in_r²SCAN": {"percent_of_atoms_by_their_number_of_bonds": {"Ga": {"4": 89, "5": 11}, "Zn": {"3": 3, "4": 89, "5": 8}, "O": {"3": 73, "4": 27}}, "bonds'_quartiles_Å": {"Ga–O": [1.832, 1.856, 1.883], "Zn–O": [1.934, 1.982, 2.047]}, "percent_of_linked_polyhedra_that_share": {"a corner": 93, "an edge": 7, "a face": 0}, "radius_of_a_cell's_widest_void_to_the_nuclei_Å": 2.5, "Bragg_strength": 0.24, "percent_of_crystal-like_atoms": 17, "mean_Bader_charges_e": {"Ga": 1.95, "Zn": 1.32, "O": -1.31}}, "edge_states_in_HSE06": {"highest_filled": {"atoms_that_it_is_spread_over": 5, "percent_on": {"Ga": 1, "Zn": 15, "O": 84}}, "lowest_empty": {"atoms_that_it_is_spread_over": 153, "percent_on": {"Ga": 23, "Zn": 27, "O": 50}}}, "warnings_on_these_values": ["permittivities: soft_polar_mode"], "values": {"gap, in eV": {"r²SCAN": 1.76, "TASK": 2.88, "HSE06": 2.97, "HISS": 3.91, "DD-PBE0": 4.23, "DD-RSH-CAM": 5.04, "G₀W₀ on r²SCAN": 3.57}, "valence edge against a reference at the O atoms, in eV": {"r²SCAN": -9.99, "TASK": -10.47, "HSE06": -10.84, "HISS": -11.86, "DD-PBE0": -11.66, "DD-RSH-CAM": -12.48}, "conduction edge against a reference at the O atoms, in eV": {"r²SCAN": -8.22, "TASK": -7.59, "HSE06": -7.87, "HISS": -7.95, "DD-PBE0": -7.43, "DD-RSH-CAM": -7.44}, "electron's effective mass, in m₀": {"r²SCAN": 0.27, "TASK": 0.327, "HSE06": 0.295}, "optical permittivity ε∞": {"r²SCAN": 3.65, "DD-PBE0": 3.25}, "ions' part of the static permittivity": {"r²SCAN": 7.0}, "density, in g/cm³": {"r²SCAN": 5.16}, "mean Ga–O bond, in Å": {"r²SCAN": 1.863}, "mean Zn–O bond, in Å": {"r²SCAN": 1.996}, "mean number of bonds of Ga": {"r²SCAN": 4.11}, "mean number of bonds of Zn": {"r²SCAN": 4.06}, "mean number of bonds of O": {"r²SCAN": 3.27}}, "ageing_in_r²SCAN": {"trials": 342, "of_which_lowered_the_cell": 0, "lower_forms_taken": 0, "each_cell's_fall_in_energy_eV": [0.0], "like_trials_afterwards_at_random_sites": 24, "falls_of_over_0.04_eV_in_those": []}, "note_on_the_runs": "A run of the ageing, or of its test, holds dozens to hundreds of relaxations, of which only the longest gives the steps and atoms below. A figure in a warning there is one run's.", "run_times": ["anneals by molecular dynamics, and relaxations with a learned potential, and not DFT, 7 runs (162 atoms): 119 to 1,100 s each on one shared H100.", "r²SCAN relaxation of the atoms and the volume, in our DFT code (162 atoms): 33 s on 16 vCPUs (AMD EPYC).", "r²SCAN relaxations that age the cell, in our DFT code (161 atoms): 921 s on one H200.", "permittivities by perturbation theory, in r²SCAN and then DD-PBE0, in our DFT code (162 atoms): 152 s on one H200.", "single points in r²SCAN, TASK, HSE06, HISS, DD-PBE0, DD-RSH-CAM, with the search for lower states, in our DFT code (162 atoms): 175 s on one H200.", "G₀W₀ on r²SCAN, in our DFT code (162 atoms): 36 s on one H200.", "effective masses by perturbation theory, in r²SCAN, TASK and HSE06, in our DFT code (162 atoms): 19 s on one H200.", "r²SCAN relaxations that test the cell's ageing, in our DFT code (161 atoms): 86 s on one H200."]}